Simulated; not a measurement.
{"formula": "Ba5PdP", "space_group": "P2_1/m", "property": "electric field gradients and quadrupole couplings", "method": {"name": "r²SCAN+rVV10", "program": "dft", "known_error": "In our tests on 74 crystals, none a known magnet or with a U, 83 quadrupole couplings lay typically 10% from the measured ones, but small ones can be far off, and in four salts with nearly degenerate d orbitals Fe's Mössbauer splittings were mostly 1.6 to 3 times too large."}, "notes": ["The gradients are those of the magnetic state, whose order, uneven filling of the orbitals or slight distortion can give a site a gradient or an asymmetry that the structure's symmetry forbids. An NQR line leaves out the hyperfine field of that order, which would split it.", "The remaining notes are on the crystal's structure and ground state.", "r²SCAN+rVV10 can give a metal moments that are too large, or that the real one lacks, and can choose the wrong order."], "caution": "Some of these results are doubtful; see the notes after them.", "structure": {"cell": {"a": 8.456, "b": 4.47, "c": 17.456, "beta": 89.61}, "sites": [["Ba", "2e", 0.0783, 0.25, 0.2112], ["Ba", "2e", 0.1223, 0.25, 0.5925], ["Ba", "2e", 0.391, 0.25, 0.7889], ["Ba", "2e", 0.6142, 0.25, 0.5857], ["Ba", "2e", 0.7794, 0.25, 0.0025], ["Pd", "2e", 0.6409, 0.25, 0.3684], ["P", "2e", 0.0826, 0.25, 0.888]], "relaxed_in": "r²SCAN+rVV10", "starting_structure": "a calculated one from the Alexandria database"}, "values": {"sites": null}, "ground_state": {"method": "r²SCAN+rVV10", "program": "dft", "energy_above_hull_meV_per_atom": 52, "magnetic_order": "ferromagnetic", "kind_of_order_is_decided_in_this_method": false}, "notes_on_the_results": {"notes": ["The gradients are for atoms at rest. Vzz is the tensor's principal value of largest size, in 10²¹ V/m², and η its asymmetry. C_Q is the size of eQVzz/h, for ¹³⁷Ba, which has spin 3/2 and Q = +236 mb (Stone, IAEA, INDC(NDS)-0833, 2021). A site's number counts its element's sites in the structure's order. None is given as a value, since a gradient at Ba didn't settle.", "At Ba1, Vzz = +14.6 at 87° to its shortest bond (to P) and η = 0.16, so ¹³⁷Ba has C_Q = 83.6 MHz and its NQR line at 42.0 MHz. A coarser mesh of k-points changes it by 11%.", "The gradient at Ba2 didn't settle, since its Vzz of about −4.73 changes by 2.19 on a coarser mesh of k-points.", "At Ba3, Vzz = −7.64 towards a neighbouring P and η = 0.19, so ¹³⁷Ba has C_Q = 43.6 MHz and its NQR line at 21.9 MHz. A coarser mesh of k-points changes it by 21%.", "The gradient at Ba4 didn't settle, since its Vzz of about −2.29 changes by 1.71 on a coarser mesh of k-points.", "The gradient at Ba5 didn't settle, since its Vzz of about −2.16 changes by 1.73 on a coarser mesh of k-points.", "Vzz at other sites: Pd −10.7, P −1.01. Vzz at Pd is unsure, since it's what is left of large parts that cancel, on which our codes have disagreed.", "At another element's site that isn't called unsure, a coarser mesh of k-points may change the gradient by up to a quarter, or by 0.04 × 10²¹ V/m² where it is small.", "The remaining notes are on the crystal's structure and ground state.", "The magnetic order is undecided, since a rougher run with opposed spins, which are slight within the atomic spheres, ended near or below parallel spins and wasn't followed up."]}, "run_times": {"this_property": ["r²SCAN+rVV10 single point with electric field gradients, with its SCF unconverged, 2 runs (14 atoms, 288 k-points, spin-polarised): 11 to 26 min each on 16 vCPUs (Intel Xeon).", "r²SCAN+rVV10 single point with electric field gradients (14 atoms, 288 k-points, spin-polarised): 25 min on 32 vCPUs (Intel Xeon).", "r²SCAN+rVV10 single point with electric field gradients (14 atoms, 128 k-points, spin-polarised): 19 min on 16 vCPUs (Intel Xeon).", "Together these used 28 vCPU-hours."]}}